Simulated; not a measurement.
{"guest": "O", "face": "CoSi₂(110)", "about": "O in place of Si, from the face inwards. That bears on whether it gathers at the face of a growing film of CoSi2, or is buried in it. The face was cut from the crystal with a = 5.35 Å, with Co and Si outermost.", "method": "Plane-wave PAW DFT in VASP 6.6.1, with its usual datasets at 450 eV. rev-vdW-DF2 made the structures, from the proposals of the learned potential PET-MAD. RPBE, BEEF-vdW and r²SCAN+rVV10 are single points on those, with all lengths scaled to each one's own lattice. The face is an ideal one, in a small cell with no other defect, and energies are electronic unless they say otherwise. The slab is Co24Si48, 9.5 Å thick with its lowest 24 atoms held, in a cell of 0.81 nm² by 23 Å. Its k-mesh is 2×2 shifted for structures and 4×4 shifted for energies, which are extrapolated from a Gaussian smearing of 0.2 eV, and have a dipole correction. The slab's runs have no spin, and each state was tested for a magnet from one start in rev-vdW-DF2. Against rev-vdW-DF2's, lengths are +0.7% in RPBE, +0.2% in BEEF-vdW, -0.7% in r²SCAN+rVV10. The guest is counted from H2O less H2, in the gas, and the atom that it replaces from solid Si, which needn't be in equilibrium with this compound.", "search": "One Si atom was replaced in each of 3 of its planes. At each site, PET-MAD relaxed 32 starts up to 1.5 Å off the site, and DFT the lowest one or two that stayed within 2.4 Å of it and left the other atoms on theirs. Any structure in which whole planes of the film had slid was set aside, even if lower, since these values are for the unfaulted film. The guest may be lower between the atoms, on top of the face, or where a neighbour has filled the site, none of which is sought here, and nor is any barrier.", "known_errors": ["Our check against measurements, mostly quoted ones, had only lone atoms in pure metals, with no halogen and only two on a lattice site. It added the interstitials' zero-point energies. For the deepest H's energy against the enthalpy of solution in the bulk, in 14 cases (H), rev-vdW-DF2 was off by a mean 0.11 eV (24% of their mean size), and by 21% in the changes between them, which met our mark. The first figure is 42% in RPBE, 52% in BEEF-vdW and 23% in r²SCAN+rVV10. For the face's state against the deepest, beside the enthalpy of segregation, in 15 cases (C, S, Si and H), rev-vdW-DF2 was off by a mean 0.29 eV (23% of their mean size), and by 56% in the changes between them, which missed our mark. The first figure is 25% in RPBE, 25% in BEEF-vdW and 30% in r²SCAN+rVV10. Those on a lattice site were off by 0.70 eV (50%) and 0.75 eV (79%), against measurements that we had marked beforehand as weak.", "In random samples, the differences between a case's states and tops moved by a mean 0.01 eV (1% of their mean size) and at most 0.10 eV, in 174 cases, with two more k-points each way in rev-vdW-DF2. Lone atoms' formation energies then moved by a mean 0.01 eV (1% of their mean size) and at most 0.14 eV, in 171 cases. The Bader charges' grid wasn't tested.", "Our DFT code, a second code with its own datasets, differed on the energies between states and tops by a mean 0.02 eV (1% of their mean size) and at most 0.14 eV, in 122 cases, and in r²SCAN+rVV10 by a mean 0.02 eV (1% of their mean size) and at most 0.15 eV, in 122 cases. It didn't repeat the formation energies.", "On lattice sites, a larger slab moved those differences in rev-vdW-DF2 by a mean 0.11 eV (13% of their mean size) and at most 0.53 eV, in 18 cases, and the formation energies by a mean 0.09 eV (5% of their mean size) and at most 0.59 eV, in 20 cases.", "Between the atoms, a larger slab moved those differences in rev-vdW-DF2 by a mean 0.08 eV (4% of their mean size) and at most 0.37 eV, in 9 cases, and the formation energies by a mean 0.05 eV (4% of their mean size) and at most 0.20 eV, in 9 cases.", "With three times the starts, on the same potential, 1 of 119 states and 1 of 15 tops were new or over 0.05 eV lower."], "sites": [{"site_under_the_outermost_atoms_Å": 0.0, "the_guest_lies": "beside or over the vacancy, rather than in it", "formation_energy_eV": {"rev-vdW-DF2": 1.27, "RPBE": 1.45, "BEEF-vdW": 1.11, "r²SCAN+rVV10": 1.37, "range": "0.34 eV, 26% of their mean size", "signs": "agree"}, "energy_over_that_at_3.8_Å_eV": {"rev-vdW-DF2": -1.49, "RPBE": -1.62, "BEEF-vdW": -1.72, "r²SCAN+rVV10": -1.75, "range": "0.26 eV, 16% of their mean size", "signs": "agree"}, "in_rev-vdW-DF2": {"move_off_the_site_Å": 1.02, "height_over_the_clean_face's_outermost_atoms_Å": 0.21, "nearest_neighbours_Å": {"Si": [1.64], "Co": [2.08]}, "bader_charge_e": -1.3, "largest_move_of_a_film_atom_Å": 0.17, "it_and_its_neighbours_Å": "O 0.00 0.00 0.21; Si -0.94 -1.33 0.06; Co -0.13 -0.18 -1.86"}}, {"site_under_the_outermost_atoms_Å": 1.9, "the_guest_lies": "beside or over the vacancy, rather than in it", "formation_energy_eV": {"rev-vdW-DF2": 2.24, "RPBE": 2.56, "BEEF-vdW": 2.29, "r²SCAN+rVV10": 2.5, "range": "0.32 eV, 13% of their mean size", "signs": "agree"}, "energy_over_that_at_3.8_Å_eV": {"rev-vdW-DF2": -0.52, "RPBE": -0.51, "BEEF-vdW": -0.53, "r²SCAN+rVV10": -0.63, "range": "0.12 eV, 22% of their mean size", "signs": "agree"}, "in_rev-vdW-DF2": {"move_off_the_site_Å": 2.1, "height_over_the_clean_face's_outermost_atoms_Å": -0.04, "nearest_neighbours_Å": {"Si": [1.68], "Co": [1.87, 2.09]}, "bader_charge_e": -1.29, "largest_move_of_a_film_atom_Å": 1.15, "it_and_its_neighbours_Å": "O 0.00 0.00 -0.04; Si 1.30 -0.96 0.43; Co -1.50 -0.52 -1.02; Co 1.14 0.12 -1.78"}}, {"site_under_the_outermost_atoms_Å": 3.8, "the_guest_lies": "beside or over the vacancy, rather than in it", "formation_energy_eV": {"rev-vdW-DF2": 2.76, "RPBE": 3.07, "BEEF-vdW": 2.82, "r²SCAN+rVV10": 3.13, "range": "0.37 eV, 13% of their mean size", "signs": "agree"}, "in_rev-vdW-DF2": {"move_off_the_site_Å": 1.12, "height_over_the_clean_face's_outermost_atoms_Å": -3.77, "nearest_neighbours_Å": {"Si": [1.68], "Co": [1.93, 1.93]}, "bader_charge_e": -1.32, "largest_move_of_a_film_atom_Å": 0.14, "it_and_its_neighbours_Å": "O 0.00 0.00 -3.77; Si 0.97 1.37 -3.79; Co -1.50 1.21 -3.78; Co 1.64 -1.02 -3.78"}}], "doubts": ["Some of these results are doubtful; see the notes after them."], "notes_on_the_results": {"doubts": ["The state at 0.0 Å isn't the lowest that was found. A structure with the guest over 2.4 Å from the site lies 0.51 eV lower, in rev-vdW-DF2 on the structures' mesh, and such structures weren't sought for themselves.", "The state at 1.9 Å isn't the lowest that was found. A structure with the guest over 2.4 Å from the site lies 0.16 eV lower, in rev-vdW-DF2 on the structures' mesh, and such structures weren't sought for themselves."]}, "run_times": ["rev-vdW-DF2 single points on a crystal at several volumes in VASP, 2 runs (2 to 3 atoms): 390 to 395 s each on 16 vCPUs (AMD EPYC).", "RPBE single points on a crystal at several volumes in VASP, 2 runs (2 to 3 atoms): 23 to 37 s each on 16 vCPUs (AMD EPYC).", "BEEF-vdW single points on a crystal at several volumes in VASP, 2 runs (2 to 3 atoms): 395 to 445 s each on 16 vCPUs (AMD EPYC).", "r²SCAN+rVV10 single points on a crystal at several volumes in VASP, 2 runs (2 to 3 atoms): 148 to 367 s each on 16 vCPUs (AMD EPYC).", "a search with the learned potential PET-MAD, 4 runs (72 atoms): 59 to 225 s each on 16 vCPUs (AMD EPYC, Intel Xeon).", "rev-vdW-DF2 relaxation of a slab in VASP, with the learned potential PET-MAD choosing the steps, 9 runs (72 atoms): 298 to 1,429 s each on 16 vCPUs (AMD EPYC, Intel Xeon).", "rev-vdW-DF2 single point on a slab in VASP, with Bader's charges by critic2, 4 runs (72 atoms): 574 to 771 s each on 16 vCPUs (AMD EPYC).", "RPBE, BEEF-vdW and r²SCAN+rVV10 single points on a slab in VASP, 4 runs (72 atoms): 2,186 to 3,549 s each on 16 vCPUs (AMD EPYC).", "rev-vdW-DF2 test for spin in VASP, 4 runs (72 atoms): 584 to 1,066 s each on 16 vCPUs (AMD EPYC).", "rev-vdW-DF2 relaxation of a molecule, and its single points in four functionals, in VASP, 2 runs (2 to 3 atoms): 132 to 209 s each on 16 vCPUs (AMD EPYC)."]}